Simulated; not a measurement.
{"formula": "Ba3InSe4Br", "space_group": "I4/mcm", "property": "point defect", "of": {"defect": "Se on Br's site"}, "method": {"name": "HSE06 supercell at one k-point, with the atoms held where r²SCAN+rVV10 left them after a search in PBEsol, and corrected for its size", "program": "VASP 6.6.1, with our DFT code for the band gap and the permittivities, and pydefect 0.10.1 for the correction", "known_error": "This sort of defect wasn't checked systematically, but donors' levels deeper than 0.1 eV were 0.3 eV from measured ones on average, and anion vacancies' 0.5 eV; it binds localised holes less deeply than our study in r²SCAN, by up to 2 eV in the widest gaps."}, "notes": ["Charges from +3 to −1 were calculated, in a supercell of 54 atoms whose images lie 9.7 Å apart. There, at one mean-value k-point, away from Γ, VASP relaxed 18 defect structures with PBEsol, and then, with r²SCAN+rVV10, the best at each charge that the defect held. A relaxation stops, often at its first step in the second functional, once it is predicted to gain under 4 meV more in the first or 8 meV in the second, and that gain is counted. One that runs out of steps may have up to 50 meV left. The size correction (after Kumagai and Oba) uses a static permittivity of 16 to 20 by axis.", "VASP then ran HSE06 on six of the defect's structures and on the perfect cell, with the atoms held. Those are the states that were stable in r²SCAN or might become so, and the hybrid hasn't tested any other charge. The valence-band top is the perfect cell's highest level, moved by r²SCAN's step from its k-point to the true top, and the gap of 3.1 eV is HSE06's by our DFT code.", "Only the nearest neighbours are listed, so longer bonds may be left out.", "The remaining notes are on the crystal's structure and ground state.", "The gap in r²SCAN+rVV10 is typically 20 to 30% too narrow, by our tests."], "caution": "Some of these results are doubtful; see the notes after them.", "structure": {"cell": {"a": 8.663, "c": 14.992}, "sites": [["Ba", "4a", 0, 0, 0.25], ["Ba", "8h", 0.1506, 0.6506, 0], ["In", "4b", 0, 0.5, 0.25], ["Se", "16l", 0.1614, 0.6614, 0.3578], ["Br", "4c", 0, 0, 0]], "relaxed_in": "r²SCAN+rVV10", "starting_structure": "a calculated one from the Open Quantum Materials Database"}, "values": {"host_band_gap_eV": 3.15, "stable_charges": [3, 1, -1], "transition_levels": [{"charges": "+3/+1", "above_valence_band_eV": 0.32, "below_conduction_band_eV": 2.83}, {"charges": "+1/-1", "above_valence_band_eV": 0.72, "below_conduction_band_eV": 2.43}]}, "ground_state": {"method": "r²SCAN+rVV10", "program": "our DFT code", "energy_above_hull_meV_per_atom": 0, "magnetic_order": "none"}, "notes_on_the_results": {"notes": ["As the Fermi level rises through the gap, the defect's charge goes from +3 to +1, then −1. (+3/+1) lies 0.32 eV above the valence-band top and 2.83 eV below the conduction-band bottom. It takes more than one electron at once (negative U), and there the charge +2 lies 0.23 eV higher. (+1/−1) lies 0.72 eV above the valence-band top and 2.43 eV below the conduction-band bottom. It takes more than one electron at once (negative U), and there the charge 0 lies 0.22 eV higher.", "Counting from the valence-band top, the study from r²SCAN+rVV10's energies, in the same gap, has (+3/+1) at 0.24 eV; (+1/0) unsettled at 0.45 eV; (0/−1) at 0.74 eV. That study's energy at a charge of 0 isn't plain r²SCAN's, whose self-interaction tends to spread a carrier. The trapped hole's energy is taken from its orbital, as calculated in the same structure without that carrier.", "At a charge of −1, it has 6 Ba at 3.22 to 3.46 Å and 8 Se at 3.94 to 3.98 Å, where Br had 6 Ba at 3.30 to 3.75 Å and 8 Se at 3.89 Å. At a charge of +1, it has 5 Se at 2.42 to 4.01 Å and 3 Ba at 3.21 to 3.28 Å, where Br had 6 Ba at 3.30 to 3.75 Å and 8 Se at 3.89 Å (of which 3 Ba are now 3.71 to 4.58 Å away and 3 Se are now 4.36 to 4.60 Å away), and lies 0.9 Å off the site. At a charge of +3, it has 4 Se at 2.42 to 3.65 Å and 2 Ba at 3.12 to 3.33 Å, where Br had 6 Ba at 3.30 to 3.75 Å and 8 Se at 3.89 Å (of which 4 Ba are now 3.80 to 5.51 Å away and 4 Se are now 4.57 to 5.32 Å away), and lies 1.8 Å off the site, and one Ba atom has moved 0.8 Å away from the defect's site.", "With self-interaction taken out, the study in r²SCAN traps a hole 0.74 eV from the valence-band top, at a charge of 0. Methods can differ by half an eV or more on such a carrier, even on one structure.", "In the study in r²SCAN, the last hole at a charge of +3 is bound hardly more deeply, if at all, than one that traps itself in the perfect crystal, which gains 0.37 eV with its self-interaction avoided. So it may belong or pass to the host, and that charge may not be stable. HSE06 often makes so wide a gap too narrow, by a few tenths of an eV or, in the widest, by over 2 eV, so levels may lie further from one edge or both than is given, and one just inside the true gap may be missed."]}, "run_times": {"this_property": ["Our DFT code, r²SCAN single point, 2 runs (18 atoms): 13 s (16 k-points) and 21 s (75 k-points) on 4 vCPUs (AMD EPYC).", "Our DFT code, r²SCAN single point with band energies (18 atoms, 16 k-points, bands at 37 k-points): 15 s on 16 vCPUs (AMD EPYC).", "Our DFT code, r²SCAN single point with band energies, 2 runs (18 atoms, 16 k-points): 19 s (bands at 6 k-points) and 26 s (bands at 13 k-points) on 4 vCPUs (AMD EPYC).", "Our DFT code, HSE06 single point with band energies (18 atoms, 16 k-points, bands at 2 k-points): 2.0 min on 16 vCPUs (Intel Xeon).", "Our DFT code, r²SCAN single point with band energies (18 atoms, 32 k-points, bands at 4 k-points): 9 s on 4 vCPUs (AMD EPYC).", "Our DFT code, r²SCAN DFPT Γ-point phonons, permittivity and Born charges with their ground state (18 atoms, 32 k-points, further k-points of its own for the field's response): 92 s on 16 vCPUs (Intel Xeon).", "pydefect, finite-size charge corrections, 31 runs: 2 to 6 s each on 4 vCPUs, summing to 86 s.", "Its runs, timed or not, include those on the perfect crystal, and the semilocal search for the defect's structures."]}}